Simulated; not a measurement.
{"formula": "Y2ZnGa9", "space_group": "P4/mmm", "property": "optical response and colour of a metal", "method": {"name": "r²SCAN", "program": "dft", "known_error": "In our tests on 21 metals, its reflectance near 633 nm missed the measured one by 4 percentage points in the median, but by 19 to 28 in copper, TiN and AuAl₂, and in an earlier test by 38 in VN."}, "notes": ["The spectrum is that of independent particles, without local fields or spin–orbit coupling. The free electrons' damping isn't calculated, but taken as 0.1 eV. The transitions between bands are smeared by 0.1 eV, and their lifetimes, which would smooth peaks and dips, are left out.", "A reflectance is a flat surface's at normal incidence, and the colour is that of its mirror reflection in daylight. They and ε are means over polarisations. The film is free-standing and has that mean ε, and the sunlight is AM1.5G. The sphere is far smaller than the wavelength, and a value for a range is a mean over photon energy.", "The lowest plasmon is taken as the first energy at which ε₁ rises through zero with an ε₂ under 2, or under 5 if that zero is sharp. The strongest peak of energy loss can lie far higher. Over 8 eV ε₁ often grazes zero, so the plasmon can be many eV wide, and another zero could have counted. Its energy hasn't been tested against measurement."], "values": {"unscreened_plasma_energy_of_free_electrons_eV": 5.27, "least_unscreened_plasma_energy_over_polarisations_eV": 4.34, "polarisation_of_plasmon_and_onset": "across c", "lowest_plasmon_eV": 14.04, "interband_onset_eV": null, "reflectance_percent": {"450 nm": 79, "550 nm": 77, "633 nm": 76, "650 nm": 76}, "permittivity_at_633_nm": {"ε1": -26, "ε2": 42}, "interband_ε2": {"0.5 eV": 129, "0.75 eV": 107, "1 eV": 89, "1.25 eV": 66, "1.5 eV": 53, "2 eV": 40, "3 eV": 13, "5 eV": 4.7}, "plasmonic_quality_−ε1/ε2_at_633_nm": 0.63, "colour_CIELAB": {"L*": 90, "a*": 0, "b*": -1, "C*": 1}, "sunlight_absorbed_by_an_opaque_piece_percent": 23, "daylight_through_a_10_nm_film_percent": 9, "width_of_hyperbolic_range_eV": 0.0, "absorption_of_a_small_sphere_in_water_um2_per_um3": {"400 to 700 nm": 6.5, "700 to 1350 nm": 2.0}, "mean_interband_ε2_from_800_to_2500_nm": 86}, "structure": {"cell": {"a": 4.246, "c": 12.315}, "sites": [["Y", "2g", 0, 0, 0.3232], ["Zn", "1a", 0, 0, 0], ["Ga", "1c", 0.5, 0.5, 0], ["Ga", "2e", 0, 0.5, 0.5], ["Ga", "2h", 0.5, 0.5, 0.3465], ["Ga", "4i", 0, 0.5, 0.1441]], "relaxed_in": "r²SCAN", "starting_structure": "a calculated one from the Alexandria database"}, "ground_state": {"method": "r²SCAN", "program": "dft", "energy_above_hull_meV_per_atom": 110, "magnetic_order": "none"}, "notes_on_the_results": {"notes": ["The free electrons' plasma energy is 5.27 eV (5.7 across c and 4.3 along c). The plasmon is given for light polarised across c, where the crystal conducts best. With the transitions between bands, the lowest plasmon lies at 14.04 eV, where that polarisation's ε₁ rises through zero and ε₂, with the free electrons' part, is 0.14.", "For light polarised across c, the ε₂ of the transitions between bands is already over 1 at 0.3 eV, the lowest energy that is looked at, so no onset is given. A clear window, in which it stays under 1 just above the plasmon, is looked for only where the plasmon lies under 5 eV.", "The absorption of a small sphere of it in water has no strong, clear peak between 0.5 and 5 eV, but rises to 72 μm² per μm³ by 5 eV. The sphere's plasmon needs ε₁ near −3.5 and a small ε₂.", "From 0.47 eV to 1.18 eV, ε₁ is negative for one polarisation and positive for another. But to count as hyperbolic it has to be larger in size than ε₂ in both, and no such range is 0.05 eV wide. Within that stretch it comes nearest at 0.67 eV, where ε is −53 + 134i across c and 18 + 95i along c."]}, "run_times": {"this_property": ["r²SCAN single point with independent-particle optics (12 atoms, 294 k-points, 147-point k-mesh for the optics, 152 bands, k·p interpolation between the k-points): 67 s on 4 vCPUs (AMD EPYC)."]}}